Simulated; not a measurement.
{"compound": "Mo(C13H28N3)(NtBu)2Cl", "formula": "C21H46ClMoN5", "g_per_mol": 500.0, "ligands_with_charges_guessed_from_their_bond_lengths": {"C13H28N3": "CC(C)N=C([N-]C(C)C)N(C(C)C)C(C)C, bound by 2 N in the start", "NtBu": "CC(C)(C)[N-2], bound by 1 N in the start", "Cl": "[Cl-], bound by 1 Cl in the start"}, "crystal": "This packing is hypothetical. The start is the measured structure of W(C13H28N3)(NtBu)2Cl (at 213 K, Rische et al., 2006, doi:10.1021/ic0512431; COD 4340285), with its W replaced by Mo. A real crystal of the compound, if there is one, may pack or join in another way, which would probably make it less volatile. As it's used here, it's in P-1 and is made of molecules, with 2 C21H46ClMoN5 in a primitive cell.", "method": "Plane-wave PAW DFT in VASP 6.6.1, at 520 eV, without spin–orbit coupling. rev-vdW-DF2 relaxed the crystal, with its cell and in its starting symmetry unless a mode at Γ proved clearly unstable, and the free molecule. r²SCAN-D4, r²SCAN+rVV10 and, in all but the dearest crystals, PBE0-D4 are single points on those structures. The compound is taken to stay this crystal and to evaporate whole: melting, other crystal forms, the loss of a ligand and decomposition weren't calculated, so a value doesn't show that it can be sublimed. Each molecule is in a cube that keeps it over 9 Å from its images, with a dipole correction. The crystal's k-mesh is 2×2×1 for its energies, in a primitive cell of 8.9×10.2×15.2 Å, and repeats over at least 10.5 Å for its relaxation. PBE0's exact exchange is cut off at 7 Å in both phases. No larger or smaller molecule was tried in the vapour. Its vibrations weren't calculated, so it has no vapour pressure, and the crystal's stability is untested.", "known_errors": ["In a check against measurements, rev-vdW-DF2 met our marks for enthalpies and temperatures, but missed our mark for changes between like compounds. They're mostly halides, carbonyls, cyclopentadienyls and β-diketonates, with no amide or alkoxide. Some vibrations, single points and gases' shapes were redone after its first scores.", "On 69 measured crystals the enthalpy's mean error was 13% in rev-vdW-DF2, 13% in r²SCAN-D4, 19% in r²SCAN+rVV10 and 11% in PBE0-D4, with biases of +8%, +3%, +17% and +3%. Part of that is the measurements', as two of one compound differ by 13% on average, in the 39 that have several. In rev-vdW-DF2 the change between 92 like pairs was off by 14 kJ/mol (81% of its mean size), with the right sign in 40 of the 53 changes of 10 kJ/mol or more.", "On 29, the kelvins at which a measured pressure is reached were off by 8%, 12%, 8% and 12%, in that order of methods, and the pressures by a mean 1.0, 1.6, 1.0 and 1.7 powers of ten. For the 16 metal-organics, hypothetical packings included, log10 of the calculated pressure over the measured one averaged +1.2, +1.9, +0.1 and +2.4, and 9 M(acac)3's entropies of sublimation were 12 to 20% too high, which r²SCAN+rVV10's high enthalpies offset.", "Hypothetical packings were off by 24% in 25 enthalpies and 15% in 6 temperatures, in rev-vdW-DF2. The worst temperature, ZrBr4's, was off by -44%.", "A second DFT program, our DFT code, repeated 44 early crystals' static energies on the same structures. It differed by a mean 1.5% in r²SCAN+rVV10, but was always lower in rev-vdW-DF2: by 4 to 7% for compounds with carbon, and by up to 18% for halides.", "In small crystals, 680 eV (six tested) or finer grids (five) moved the static energies by 0.6% at most. Another 3 Å on the least vacuum and the mesh's least repeat (eleven) moved them by up to 0.3%, or 2% in SbI3. A larger cell for the vibrations moved six crystals' entropies by up to 1.6%, and their lowest optical modes by up to 7%, but in 39 whose first cell had forces of over 0.04 eV/Å it moved the entropy by up to 6%, and in 17 of those a low mode by 10 to 58%. ", "For a random 30 early molecules of over 35 atoms, a longer search of the gas's shapes, from another seed, gained at most 0.6 kJ/mol (0.3% of the static energy). "], "spin": {"net_unpaired_electrons": "0", "about": "No other spin of the crystal's own molecule was calculated."}, "sublimation": [{"change": "Mo(C13H28N3)(NtBu)2Cl, crystal → Mo(C13H28N3)(NtBu)2Cl, gas", "static_energy_kJ_per_mol": {"rev-vdW-DF2": 139.2, "r²SCAN-D4": 120.6, "r²SCAN+rVV10": 142.1, "PBE0-D4": 114.8, "range": "27.3 kJ/mol, 21% of their mean size"}, "enthalpy_at_298_K_kJ_per_mol_guessed_as_2RT_less": {"rev-vdW-DF2": 134.3, "r²SCAN-D4": 115.6, "r²SCAN+rVV10": 137.1, "PBE0-D4": 109.9, "range": "27.2 kJ/mol, 22% of their mean size"}}], "parts_of_the_first_static_energy_kJ_per_mol": {"parting_the_rigid_molecules_in_rev-vdW-DF2": 145.0, "their_relaxing_in_the_gas_in_rev-vdW-DF2": -5.8, "the_D4_term_of_r²SCAN-D4": 84.3, "the_D4_term_of_PBE0-D4": 129.4}, "in_rev-vdW-DF2": {"mean_bonds_Å": {"relaxed_crystal": {"Mo–Cl": 2.399, "Mo–N": 1.958}, "gas": {"Mo–Cl": 2.378, "Mo–N": 1.964}}, "crystal": {"density_g_per_cm3": 1.24, "short_contacts_between_molecules_Å": {"Cl···H": 2.72, "H···H": 2.23, "C···H": 2.9, "Mo···C": 4.33}, "space_group": "P-1", "hall_symbol": "-P 1", "cell_Å_and_degrees": [8.891, 10.25, 15.192, 80.001, 80.141, 83.983], "fractional_sites": "Mo 0.6497 0.6614 0.7392; Cl 0.8753 0.6677 0.8048; N 0.7015 0.5035 0.7088; N 0.6843 0.7858 0.6452; N 0.2377 0.7606 0.8787; N 0.4109 0.6570 0.7657; N 0.5181 0.7504 0.8562; C 0.2824 0.5810 0.0054; C 0.0319 0.7127 0.0090; C 0.1874 0.9074 0.7347; C 0.1613 0.0045 0.8770; C 0.3159 0.5988 0.6366; C 0.3165 0.4342 0.7810; C 0.6076 0.7852 0.9944; C 0.6270 0.9614 0.8549; C 0.6955 0.3539 0.6016; C 0.9436 0.4104 0.6405; C 0.7673 0.2679 0.7562; C 0.9233 0.8214 0.5440; C 0.6970 0.9910 0.5415; C 0.6874 0.7728 0.4862; C 0.2044 0.7187 0.9782; C 0.1471 0.8788 0.8377; C 0.2995 0.5814 0.7397; C 0.5344 0.8497 0.9116; C 0.7751 0.3843 0.6771; C 0.7476 0.8415 0.5540; C 0.3849 0.7262 0.8353; H 0.4061 0.5747 0.9804; H 0.2300 0.5061 0.9790; H 0.2653 0.5550 0.0796; H 0.0103 0.6721 0.0817; H 0.9868 0.6463 0.9717; H 0.9675 0.8102 0.9990; H 0.1605 0.8262 0.7029; H 0.3094 0.9255 0.7127; H 0.1184 0.9979 0.7100; H 0.1428 0.9871 0.9515; H 0.0742 0.0827 0.8550; H 0.2748 0.0433 0.8528; H 0.2283 0.5464 0.6166; H 0.4297 0.5579 0.6077; H 0.3027 0.7044 0.6066; H 0.2334 0.3783 0.7593; H 0.2960 0.4215 0.8553; H 0.4327 0.3908 0.7592; H 0.7202 0.7355 0.9726; H 0.5357 0.7110 0.0384; H 0.6234 0.8610 0.0348; H 0.5711 0.0098 0.7969; H 0.7427 0.9218 0.8283; H 0.6375 0.0373 0.8964; H 0.6924 0.4406 0.5476; H 0.5772 0.3283 0.6278; H 0.7586 0.2696 0.5718; H 0.9516 0.4877 0.5800; H 0.0083 0.3187 0.6223; H 0.9954 0.4447 0.6924; H 0.6477 0.2528 0.7868; H 0.8288 0.2881 0.8089; H 0.8199 0.1751 0.7327; H 0.9614 0.7149 0.5536; H 0.9646 0.8668 0.5951; H 0.9751 0.8683 0.4761; H 0.5714 0.0062 0.5547; H 0.7432 0.0383 0.5898; H 0.7384 0.0397 0.4722; H 0.7255 0.6662 0.4954; H 0.7301 0.8176 0.4160; H 0.5614 0.7825 0.4964; H 0.2459 0.7898 0.0146; H 0.0264 0.8548 0.8535; H 0.1845 0.6221 0.7671; H 0.4190 0.8940 0.9353"}, "gas": {"Mo(C13H28N3)(NtBu)2Cl": {"search": "The learned potential OrbMol-v2 relaxed 40 shaken starts, with any groups turned, and no other isomer tried. DFT relaxed the shape that it has in the crystal's start, and the potential's lowest. They ended within 0.3 kJ/mol.", "ligand_atoms_at_bonding_distance": "Mo has 1 Cl and 4 N", "dipole_D": 4.8, "structure_Å": "Mo -0.454 -0.677 -0.453; Cl -1.657 -2.517 0.451; N -1.581 -0.355 -1.755; N 0.989 -1.452 -1.076; N 1.059 2.101 2.064; N 0.216 1.276 -0.042; N -0.030 -0.071 1.670; C -1.167 2.749 2.926; C 0.875 3.954 3.690; C 3.173 1.575 0.836; C 3.136 1.393 3.330; C 1.012 2.297 -2.124; C -1.066 3.155 -0.987; C -0.956 -1.079 3.713; C 1.191 -1.949 2.685; C -2.115 0.485 -3.983; C -2.915 -1.768 -3.168; C -3.876 0.338 -2.174; C 1.600 -3.611 -1.943; C 3.242 -1.691 -1.895; C 1.300 -1.651 -3.505; C 0.320 2.597 3.247; C 2.546 2.128 2.115; C 0.317 2.528 -0.780; C 0.313 -0.717 2.935; C -2.611 -0.312 -2.764; C 1.771 -2.091 -2.112; C 0.436 1.111 1.275; H -1.612 1.819 2.547; H -1.315 3.541 2.174; H -1.710 3.038 3.839; H 0.254 4.347 4.508; H 0.840 4.671 2.853; H 1.909 3.898 4.058; H 2.908 2.172 -0.045; H 2.870 0.531 0.652; H 4.268 1.596 0.943; H 2.660 1.690 4.276; H 4.209 1.628 3.410; H 3.038 0.302 3.220; H 1.129 3.248 -2.666; H 0.412 1.614 -2.746; H 2.006 1.845 -1.992; H -0.983 4.104 -1.542; H -1.557 3.356 -0.024; H -1.707 2.469 -1.560; H -1.574 -1.777 3.131; H -1.555 -0.182 3.929; H -0.692 -1.555 4.672; H 2.102 -1.676 2.130; H 0.642 -2.697 2.093; H 1.487 -2.406 3.643; H -1.197 0.039 -4.392; H -1.905 1.531 -3.711; H -2.886 0.482 -4.769; H -2.032 -2.234 -3.630; H -3.745 -1.790 -3.892; H -3.194 -2.358 -2.284; H -3.672 1.371 -1.857; H -4.218 -0.233 -1.298; H -4.684 0.357 -2.923; H 0.544 -3.893 -2.066; H 1.922 -3.923 -0.938; H 2.204 -4.147 -2.692; H 3.361 -0.600 -1.990; H 3.576 -1.991 -0.891; H 3.886 -2.180 -2.643; H 0.244 -1.918 -3.651; H 1.900 -2.144 -4.286; H 1.401 -0.561 -3.621; H 0.415 1.894 4.103; H 2.833 3.192 2.192; H 0.923 3.219 -0.165; H 0.898 -0.004 3.540"}}}, "run_times": ["r²SCAN single point on a molecule, to choose its spin, in VASP (74 atoms): 86 s on 32 vCPUs (AMD EPYC).", "rev-vdW-DF2 relaxation of a crystal and its cell in VASP (148 atoms): 2,509 s on 16 vCPUs (AMD EPYC).", "single points on a crystal, up to r²SCAN+rVV10, in VASP (148 atoms): 610 s on 16 vCPUs (AMD EPYC).", "single points on a crystal, up to PBE0, in VASP (148 atoms): 2,234 s on 16 vCPUs (AMD EPYC).", "rev-vdW-DF2 single point on a molecule in its crystal's shape, in VASP (74 atoms): 152 s on 32 vCPUs (AMD EPYC).", "a search of a molecule's shapes, with the learned potential OrbMol-v2 (74 atoms): 273 s on 8 vCPUs (Intel Xeon).", "rev-vdW-DF2 relaxation of a molecule in VASP, 2 runs (74 atoms): 1,293 to 1,985 s each on 32 vCPUs (AMD EPYC, Intel Xeon).", "single points on a molecule, up to r²SCAN+rVV10, in VASP (74 atoms): 497 s on 32 vCPUs (AMD EPYC).", "single points on a molecule, up to PBE0, in VASP (74 atoms): 365 s on 32 vCPUs (AMD EPYC)."]}